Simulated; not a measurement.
{"material": "ZrIr₃ on 4H-SiC(0001)", "family": "contacts to silicon carbide", "design": {"semiconductor": "4H-SiC", "face": "(0001)", "contact": "ZrIr3"}, "name": "ZrIr₃ on 4H-SiC(0001)", "semiconductor": "4H-SiC", "semiconductor_face": "(0001)", "contact": "ZrIr3", "contact_structure": "relaxed from COD 1523584", "contact_space_group": "Pm-3m", "spin": "none, so any magnetic order is left out", "terminating_element": null, "segregated_element": null, "method": "Periodic cells of alternating semiconductor and contact, each with two interfaces and its own orientation of the contact, which takes the strain. The learned potential PET-MAD chose each cell's endings and arrangement. Our DFT code then relaxed all but the semiconductor's middle in r²SCAN (PAW, 480 eV). A barrier joins r²SCAN's Fermi level to the bulk's HSE06 band edges through the electrostatic potential in that middle, with spin–orbit coupling in the valence edge. It is the named face's, and the interface energy is the mean of that face's and the opposite one's. The interface energy is against the bulk semiconductor and the strained contact, whose strain energy is the learned potential's, at the chemical potentials given, which are in the middle of any range that is left free, and against the pure element for any added atoms. That with no reservoir has each cell at the potentials that favour it least, of those that the two crystals allow. A relaxation has settled once its forces are under 0.12 eV/Å and the next step promises under 0.03 eV, or once they are under 0.35 eV/Å and two steps have gained under 0.03 eV.", "check_against_measurements": {"summary": "This method failed its comparison with measurements on such contacts. Against 8 published barriers of cleanly laid or reacted contacts on bare 6H-SiC, it was 0.39 eV off (root mean square), and 0.18 eV too high on average. Seven more, on oxygen-covered 3C-SiC, were 0.71 eV too low. Over all 15, the difference between two contacts was 0.51 eV off, which is worse than the 0.41 eV of predicting none, and had the right sign in only 12 of 23 pairs that differ by 0.2 eV or more. Most compounds, and interface energies, are unchecked. The calculated gaps are 0.11 to 0.14 eV under the measured ones in Hara's thesis (Kyoto University). So these values are this method's, and aren't known to be a real contact's.", "properties": {}}, "notes": ["on this polar face the barrier is rough, as the potential's slope in the semiconductor's middle is followed in a straight line to the face", "every interface is clean and at 0 K; the search lets the outer 3 to 4 Å of each crystal mix, which for a reactive metal can take up most or all of the contact, as that may be only 11 Å thick", "the search is short and can miss the lowest arrangement, and the barriers have no image lowering or band bending", "the k-mesh is shifted to leave out the zone's centre, so states at a band's very edge aren't sampled; a negative barrier means that the Fermi level lies in the band, and its size is rough", "VASP supplied the band edges' small steps from the k-mesh to the true extrema, and the spin–orbit shift", "the search could add or remove outer atoms, so the element that meets the contact needn't be the one that usually ends this face"], "electron_barrier_eV": 1.15, "hole_barrier_eV": 1.98, "hse06_band_gap_eV": 3.14, "interface_energy_J_per_m2": 1.25, "interface_energy_with_no_reservoir_J_per_m2": 1.85, "values_are": "means over the cells", "cells_without_a_result": 0, "barrier_standard_error_eV": 0.19, "barrier_standard_error_is": "from the 0.27 eV by which such a contact's cells usually scatter", "chemical_potentials_against_the_elements_eV": {"Si": -0.36, "C": -0.36, "Zr": -1.61, "Ir": -0.54}, "cells": [{"contact_face": "(100)", "contact_strains_percent": [-1.0, -4.8], "area_angstrom2": 73.7, "formula": "C72Ir58Si82Zr20", "electron_barrier_eV": 1.3, "hole_barrier_eV": 1.83, "interface_energy_J_per_m2": 1.17, "rough_electron_barrier_at_the_opposite_face_eV": 0.98, "k_mesh": [6, 2, 1], "largest_force_eV_per_angstrom": 0.043, "relaxation_settled": true, "thickest_mixed_layer_angstrom": 0.9, "contact_atoms": 78, "contact_atoms_over_3.6_angstrom_from_the_semiconductors": 51, "structure_from_the_learned_potential": {"lattice_angstrom": [[0.0, 5.327, 0.0], [-13.841, -2.664, 0.0], [1.085, -1.44, 38.178]], "species": ["Ir", "Zr", "Ir", "Ir", "Zr", "Zr", "Ir", "Ir", "Zr", "Zr", "Ir", "Ir", "Ir", "Ir", "Ir", "Ir", "Ir", "Ir", "Ir", "Si", "Si", "Si", "Si", "Si", "Si", "Si", "Si", "Si", "C", "C", "C", "C", "C", "C", "C", "C", "C", "Si", "Si", "Si", "Si", "Si", "Si", "Si", "Si", "Si", "C", "C", "C", "C", "C", "C", "C", "C", "C", "Si", "Si", "Si", "Si", "Si", "Si", "Si", "Si", "Si", "C", "C", "C", "C", "C", "C", "C", "C", "C", "Si", "Si", "Si", "Si", "Si", "Si", "Si", "Si", "Si", "C", "C", "C", "C", "C", "C", "C", "C", "C", "Si", "Si", "Si", "Si", "Si", "Si", "Si", "Si", "Si", "C", "C", "C", "C", "C", "C", "C", "C", "C", "Si", "Si", "Si", "Si", "Si", "Si", "Si", "Si", "Si", "C", "C", "C", "C", "C", "C", "C", "C", "C", "Si", "Si", "Si", "Si", "Si", "Si", "Si", "Si", "Si", "C", "C", "C", "C", "C", "C", "C", "C", "C", "Si", "Si", "Si", "Si", "Si", "Si", "Si", "Si", "Si", "C", "C", "C", "C", "C", "C", "C", "C", "C", "Si", "Si", "Si", "Si", "Si", "Si", "Si", "Si", "Si", "Ir", "Ir", "Zr", "Zr", "Zr", "Ir", "Zr", "Zr", "Ir", "Si", "Ir", "Ir", "Ir", "Ir", "Ir", "Ir", "Ir", "Ir", "Ir", "Ir", "Zr", "Zr", "Zr", "Zr", "Zr", "Ir", "Ir", "Ir", "Ir", "Ir", "Ir", "Ir", "Ir", "Ir", "Ir", "Ir", "Ir", "Ir", "Ir", "Ir", "Zr", "Zr", "Zr", "Zr", "Zr", "Ir", "Ir", "Ir", "Ir", "Ir", "Ir", "Ir", "Ir", "Ir", "Ir", "Ir", "Ir", "Ir", "Ir", "Ir"], "cartesian_positions_angstrom": [[-6.149, 4.134, -13.441], [-6.152, 1.487, -13.454], [-8.91, 1.66, -13.329], [-3.394, 1.66, -13.327], [-0.64, 1.625, -13.318], [-11.663, 1.627, -13.322], [-11.688, -1.019, -13.244], [-0.613, 4.307, -13.245], [-3.416, 4.343, -13.305], [-8.882, -0.983, -13.299], [-10.297, 2.95, -11.25], [-2.007, 2.951, -11.247], [-4.807, 2.834, -11.233], [-7.499, 2.824, -11.231], [-13.039, 0.331, -11.117], [-13.107, -2.335, -11.11], [-6.155, -0.085, -11.084], [-2.232, 0.306, -11.046], [-10.073, 0.307, -11.041], [-4.221, -0.637, -9.888], [-8.084, -0.642, -9.889], [-0.535, 1.692, -9.726], [-11.768, 1.688, -9.726], [-11.407, -0.975, -9.724], [-0.901, 4.357, -9.722], [-3.335, 1.818, -9.686], [-8.969, 1.818, -9.684], [-6.148, 1.71, -9.667], [-4.537, -0.839, -7.953], [-7.766, -0.841, -7.953], [-10.881, -0.915, -7.872], [-1.423, 4.414, -7.872], [-0.083, 1.742, -7.867], [-12.22, 1.739, -7.867], [-3.102, 1.795, -7.834], [-9.202, 1.794, -7.833], [-6.153, 1.797, -7.831], [-6.151, 3.612, -7.348], [-3.03, 3.574, -7.267], [-9.273, -1.754, -7.268], [-13.785, 0.845, -7.221], [-12.36, -1.82, -7.222], [-1.57, 0.858, -7.213], [-7.688, 0.898, -7.216], [-10.734, 0.856, -7.213], [-4.616, 0.9, -7.215], [-1.551, 0.876, -5.336], [-12.324, -1.794, -5.34], [-13.819, 0.87, -5.34], [-9.239, -1.768, -5.366], [-10.752, 0.876, -5.337], [-6.152, 3.577, -5.409], [-7.686, 0.892, -5.34], [-3.064, 3.561, -5.366], [-4.616, 0.893, -5.34], [-13.849, -0.901, -4.709], [-10.773, -0.898, -4.716], [-12.295, 1.762, -4.709], [-7.69, -0.884, -4.73], [-9.223, 1.781, -4.718], [-4.614, 4.444, -4.73], [-6.152, 1.794, -4.731], [-1.53, 4.43, -4.716], [-3.08, 1.782, -4.718], [-13.841, -0.888, -2.836], [-10.765, -0.888, -2.836], [-12.303, 1.776, -2.836], [-7.69, -0.888, -2.836], [-9.227, 1.776, -2.836], [-4.614, 4.44, -2.836], [-6.152, 1.776, -2.836], [-1.538, 4.44, -2.836], [-3.076, 1.776, -2.836], [-12.303, 0.0, -2.205], [-9.227, 0.0, -2.205], [-10.765, 2.664, -2.205], [-6.152, 0.0, -2.205], [-7.69, 2.664, -2.205], [-3.076, 0.0, -2.205], [-4.614, 2.664, -2.205], [0.0, 0.0, -2.205], [-1.538, 2.664, -2.205], [-12.303, 0.0, -0.312], [-9.227, 0.0, -0.312], [-10.765, 2.664, -0.312], [-6.152, 0.0, -0.312], [-7.69, 2.664, -0.312], [-3.076, 0.0, -0.312], [-4.614, 2.664, -0.312], [0.0, 0.0, -0.312], [-1.538, 2.664, -0.312], [-13.841, -0.888, 0.312], [-10.765, -0.888, 0.312], [-12.303, 1.776, 0.312], [-7.69, -0.888, 0.312], [-9.227, 1.776, 0.312], [-4.614, 4.44, 0.312], [-6.152, 1.776, 0.312], [-1.538, 4.44, 0.312], [-3.076, 1.776, 0.312], [-13.841, -0.888, 2.199], [-10.765, -0.888, 2.199], [-12.303, 1.776, 2.199], [-7.69, -0.888, 2.199], [-9.227, 1.776, 2.199], [-4.614, 4.44, 2.199], [-6.152, 1.776, 2.199], [-1.538, 4.44, 2.199], [-3.076, 1.776, 2.199], [-1.538, 0.888, 2.83], [-12.303, -1.776, 2.83], [-13.841, 0.888, 2.83], [-9.227, -1.776, 2.83], [-10.765, 0.888, 2.83], [-6.152, 3.552, 2.83], [-7.69, 0.888, 2.83], [-3.076, 3.552, 2.83], [-4.614, 0.888, 2.83], [-1.527, 0.882, 4.736], [-12.309, -1.769, 4.733], [-13.846, 0.878, 4.73], [-9.224, -1.768, 4.73], [-10.764, 0.905, 4.721], [-6.159, 3.551, 4.728], [-7.684, 0.879, 4.723], [-3.07, 3.559, 4.728], [-4.613, 0.898, 4.727], [-13.844, -0.89, 5.378], [-10.766, -0.867, 5.328], [-12.318, 1.775, 5.335], [-7.688, -0.889, 5.374], [-9.207, 1.778, 5.336], [-4.622, 4.446, 5.33], [-6.163, 1.775, 5.355], [-1.528, 4.434, 5.365], [-3.062, 1.78, 5.336], [-4.628, 4.441, 7.202], [-10.768, -0.858, 7.202], [-3.052, 1.772, 7.218], [-9.194, 1.781, 7.22], [-12.325, 1.772, 7.221], [-6.174, 1.775, 7.253], [-1.517, 4.433, 7.28], [-7.688, -0.883, 7.297], [-0.007, 1.777, 7.315], [-10.759, 2.667, 7.717], [-4.609, 2.65, 7.781], [-3.088, -0.014, 7.813], [-9.239, 0.018, 7.878], [-12.292, 0.012, 7.882], [-6.137, 0.009, 7.909], [-13.826, 2.663, 7.934], [-1.557, 2.671, 7.938], [-7.69, 2.68, 7.949], [-10.752, 2.644, 9.512], [-4.592, 2.593, 9.61], [-3.115, -0.062, 9.662], [-9.285, 0.031, 9.792], [-12.272, 0.014, 9.824], [-6.102, 0.02, 9.843], [-13.799, -2.645, 9.931], [-1.591, 2.688, 9.937], [-7.705, 2.718, 9.957], [-10.757, -1.057, 10.328], [-4.594, 4.263, 10.368], [-3.165, 1.632, 10.403], [-12.128, 1.811, 10.409], [-9.342, 1.83, 10.429], [-13.828, -0.794, 10.47], [-6.066, 1.846, 10.474], [-1.616, 4.564, 10.5], [-7.704, -0.689, 10.537], [-10.671, 2.849, 12.507], [-5.034, 2.892, 12.632], [-13.474, -2.526, 12.672], [-7.816, 2.758, 12.692], [-2.187, 2.814, 12.71], [-2.324, 0.163, 12.698], [-10.481, 0.199, 12.781], [-5.132, 0.222, 12.801], [-7.813, 0.092, 12.813], [-13.35, 0.136, 13.347], [-11.942, -1.215, 14.659], [-11.938, 1.528, 14.676], [-3.673, 1.526, 14.684], [-3.667, 4.163, 14.689], [-9.223, -1.209, 14.706], [-9.22, 1.496, 14.723], [-0.951, 4.18, 14.728], [-6.433, -1.196, 14.736], [-0.952, 1.46, 14.739], [-6.442, 1.509, 14.741], [-13.354, -2.5, 16.784], [-10.609, 0.154, 16.758], [-5.055, 0.161, 16.756], [-2.31, 2.829, 16.787], [-7.835, 2.824, 16.797], [-13.368, 0.162, 16.708], [-10.599, 2.82, 16.759], [-5.062, 2.826, 16.756], [-2.301, 0.164, 16.762], [-7.838, 0.153, 16.724], [-11.982, -1.164, 18.788], [-9.228, 1.486, 18.779], [-3.682, 1.488, 18.779], [-0.901, 4.158, 18.773], [-6.452, -1.171, 18.774], [-0.898, 1.497, 18.778], [-11.984, 1.494, 18.786], [-6.447, 1.485, 18.767], [-3.681, 4.155, 18.786], [-9.226, -1.168, 18.78], [-13.368, -2.486, 20.822], [-10.605, 0.178, 20.831], [-5.068, 0.154, 20.79], [-2.283, 2.818, 20.785], [-7.848, 2.816, 20.781], [-13.363, 0.176, 20.832], [-10.61, 2.839, 20.831], [-5.067, 2.815, 20.792], [-2.279, 0.153, 20.797], [-7.85, 0.152, 20.796], [-11.992, -1.14, 22.871], [-9.205, 1.519, 22.859], [-3.66, 1.47, 22.784], [-0.907, 4.17, 22.853], [-6.471, -1.198, 22.794], [-0.923, 1.518, 22.86], [-11.979, 1.526, 22.872], [-6.469, 1.47, 22.788], [-3.659, 4.13, 22.794], [-9.219, -1.16, 22.854]]}, "structure_relaxed_in_r2scan": {"lattice_angstrom": [[0.0, 5.327, 0.0], [-13.841, -2.664, 0.0], [1.108, -1.469, 38.224]], "species": ["Ir", "Zr", "Ir", "Ir", "Zr", "Zr", "Ir", "Ir", "Zr", "Zr", "Ir", "Ir", "Ir", "Ir", "Ir", "Ir", "Ir", "Ir", "Ir", "Si", "Si", "Si", "Si", "Si", "Si", "Si", "Si", "Si", "C", "C", "C", "C", "C", "C", "C", "C", "C", "Si", "Si", "Si", "Si", "Si", "Si", "Si", "Si", "Si", "C", "C", "C", "C", "C", "C", "C", "C", "C", "Si", "Si", "Si", "Si", "Si", "Si", "Si", "Si", "Si", "C", "C", "C", "C", "C", "C", "C", "C", "C", "Si", "Si", "Si", "Si", "Si", "Si", "Si", "Si", "Si", "C", "C", "C", "C", "C", "C", "C", "C", "C", "Si", "Si", "Si", "Si", "Si", "Si", "Si", "Si", "Si", "C", "C", "C", "C", "C", "C", "C", "C", "C", "Si", "Si", "Si", "Si", "Si", "Si", "Si", "Si", "Si", "C", "C", "C", "C", "C", "C", "C", "C", "C", "Si", "Si", "Si", "Si", "Si", "Si", "Si", "Si", "Si", "C", "C", "C", "C", "C", "C", "C", "C", "C", "Si", "Si", "Si", "Si", "Si", "Si", "Si", "Si", "Si", "C", "C", "C", "C", "C", "C", "C", "C", "C", "Si", "Si", "Si", "Si", "Si", "Si", "Si", "Si", "Si", "Ir", "Ir", "Zr", "Zr", "Zr", "Ir", "Zr", "Zr", "Ir", "Si", "Ir", "Ir", "Ir", "Ir", "Ir", "Ir", "Ir", "Ir", "Ir", "Ir", "Zr", "Zr", "Zr", "Zr", "Zr", "Ir", "Ir", "Ir", "Ir", "Ir", "Ir", "Ir", "Ir", "Ir", "Ir", "Ir", "Ir", "Ir", "Ir", "Ir", "Zr", "Zr", "Zr", "Zr", "Zr", "Ir", "Ir", "Ir", "Ir", "Ir", "Ir", "Ir", "Ir", "Ir", "Ir", "Ir", "Ir", "Ir", "Ir", "Ir"], "cartesian_positions_angstrom": [[-6.149, 4.157, -13.443], [-6.152, 1.518, -13.459], [-8.906, 1.656, -13.313], [-3.396, 1.657, -13.315], [-0.639, 1.632, -13.336], [-11.662, 1.634, -13.337], [-11.689, -1.014, -13.237], [-0.608, 4.311, -13.238], [-3.412, 4.334, -13.324], [-8.888, -0.994, -13.321], [-10.305, 2.944, -11.25], [-1.996, 2.942, -11.247], [-4.803, 2.85, -11.222], [-7.497, 2.848, -11.22], [-13.037, 0.332, -11.118], [-13.107, -2.332, -11.109], [-6.154, -0.011, -11.1], [-2.205, 0.295, -11.077], [-10.101, 0.295, -11.077], [-4.264, -0.616, -9.901], [-8.042, -0.619, -9.901], [-0.51, 1.698, -9.724], [-11.791, 1.692, -9.725], [-11.366, -0.98, -9.714], [-0.939, 4.351, -9.713], [-3.329, 1.793, -9.709], [-8.975, 1.794, -9.71], [-6.149, 1.75, -9.666], [-4.54, -0.84, -7.955], [-7.765, -0.84, -7.955], [-10.877, -0.912, -7.864], [-1.426, 4.416, -7.863], [-0.08, 1.743, -7.863], [-12.223, 1.742, -7.864], [-3.099, 1.788, -7.847], [-9.204, 1.787, -7.847], [-6.151, 1.797, -7.828], [-6.152, 3.609, -7.345], [-3.035, 3.566, -7.274], [-9.268, -1.762, -7.274], [-13.788, 0.845, -7.217], [-12.356, -1.819, -7.217], [-1.565, 0.862, -7.212], [-7.691, 0.901, -7.219], [-10.738, 0.861, -7.213], [-4.612, 0.9, -7.219], [-1.552, 0.876, -5.332], [-12.325, -1.795, -5.334], [-13.82, 0.869, -5.334], [-9.238, -1.769, -5.366], [-10.751, 0.876, -5.332], [-6.152, 3.58, -5.402], [-7.686, 0.894, -5.339], [-3.066, 3.558, -5.366], [-4.617, 0.894, -5.338], [-13.848, -0.902, -4.711], [-10.77, -0.898, -4.72], [-12.296, 1.761, -4.711], [-7.69, -0.882, -4.733], [-9.223, 1.78, -4.721], [-4.613, 4.445, -4.733], [-6.152, 1.795, -4.735], [-1.533, 4.43, -4.72], [-3.08, 1.78, -4.721], [-13.841, -0.888, -2.836], [-10.765, -0.888, -2.836], [-12.303, 1.776, -2.836], [-7.69, -0.888, -2.836], [-9.227, 1.776, -2.836], [-4.614, 4.44, -2.836], [-6.152, 1.776, -2.836], [-1.538, 4.44, -2.836], [-3.076, 1.776, -2.836], [-12.303, 0.0, -2.205], [-9.227, 0.0, -2.205], [-10.765, 2.664, -2.205], [-6.152, 0.0, -2.205], [-7.69, 2.664, -2.205], [-3.076, 0.0, -2.205], [-4.614, 2.664, -2.205], [0.0, 0.0, -2.205], [-1.538, 2.664, -2.205], [-12.303, 0.0, -0.312], [-9.227, 0.0, -0.312], [-10.765, 2.664, -0.312], [-6.152, 0.0, -0.312], [-7.69, 2.664, -0.312], [-3.076, 0.0, -0.312], [-4.614, 2.664, -0.312], [0.0, 0.0, -0.312], [-1.538, 2.664, -0.312], [-13.841, -0.888, 0.312], [-10.765, -0.888, 0.312], [-12.303, 1.776, 0.312], [-7.69, -0.888, 0.312], [-9.227, 1.776, 0.312], [-4.614, 4.44, 0.312], [-6.152, 1.776, 0.312], [-1.538, 4.44, 0.312], [-3.076, 1.776, 0.312], [-13.841, -0.888, 2.199], [-10.765, -0.888, 2.199], [-12.303, 1.776, 2.199], [-7.69, -0.888, 2.199], [-9.227, 1.776, 2.199], [-4.614, 4.44, 2.199], [-6.152, 1.776, 2.199], [-1.538, 4.44, 2.199], [-3.076, 1.776, 2.199], [-1.538, 0.888, 2.83], [-12.303, -1.776, 2.83], [-13.841, 0.888, 2.83], [-9.227, -1.776, 2.83], [-10.765, 0.888, 2.83], [-6.152, 3.552, 2.83], [-7.69, 0.888, 2.83], [-3.076, 3.552, 2.83], [-4.614, 0.888, 2.83], [-1.534, 0.885, 4.729], [-12.316, -1.768, 4.73], [-13.852, 0.881, 4.726], [-9.23, -1.766, 4.726], [-10.77, 0.906, 4.718], [-6.165, 3.556, 4.721], [-7.693, 0.883, 4.715], [-3.076, 3.562, 4.724], [-4.62, 0.904, 4.721], [-13.853, -0.886, 5.378], [-10.774, -0.866, 5.33], [-12.325, 1.777, 5.338], [-7.695, -0.884, 5.372], [-9.214, 1.781, 5.338], [-4.627, 4.453, 5.327], [-6.173, 1.78, 5.348], [-1.535, 4.439, 5.367], [-3.067, 1.784, 5.336], [-4.636, 4.454, 7.189], [-10.782, -0.856, 7.2], [-3.064, 1.784, 7.211], [-9.208, 1.787, 7.216], [-12.335, 1.778, 7.217], [-6.189, 1.785, 7.234], [-1.532, 4.444, 7.28], [-7.7, -0.873, 7.289], [-0.022, 1.786, 7.308], [-10.77, 2.671, 7.728], [-4.625, 2.662, 7.765], [-3.104, 0.002, 7.824], [-9.256, 0.025, 7.88], [-12.308, 0.015, 7.886], [-6.145, 0.022, 7.895], [-13.834, 2.672, 7.935], [-1.572, 2.683, 7.946], [-7.702, 2.689, 7.948], [-10.761, 2.645, 9.52], [-4.617, 2.618, 9.576], [-3.143, -0.028, 9.675], [-9.296, 0.037, 9.786], [-12.295, 0.01, 9.814], [-6.123, 0.035, 9.81], [-13.812, -2.639, 9.908], [-1.609, 2.709, 9.937], [-7.713, 2.731, 9.94], [-10.777, -1.051, 10.328], [-4.616, 4.279, 10.337], [-3.218, 1.678, 10.419], [-12.143, 1.805, 10.403], [-9.347, 1.835, 10.439], [-13.855, -0.799, 10.478], [-6.074, 1.855, 10.46], [-1.632, 4.59, 10.508], [-7.711, -0.685, 10.525], [-10.653, 2.83, 12.508], [-4.969, 2.838, 12.585], [-13.455, -2.531, 12.683], [-7.771, 2.742, 12.67], [-2.165, 2.779, 12.698], [-2.277, 0.123, 12.709], [-10.439, 0.179, 12.759], [-5.118, 0.179, 12.763], [-7.795, 0.08, 12.796], [-13.328, 0.127, 13.364], [-11.93, -1.228, 14.673], [-11.919, 1.504, 14.697], [-3.643, 1.484, 14.686], [-3.648, 4.125, 14.689], [-9.21, -1.227, 14.689], [-9.189, 1.472, 14.714], [-0.911, 4.159, 14.749], [-6.397, -1.217, 14.716], [-0.92, 1.45, 14.759], [-6.411, 1.477, 14.727], [-13.33, -2.522, 16.808], [-10.568, 0.138, 16.774], [-5.029, 0.136, 16.764], [-2.292, 2.806, 16.802], [-7.807, 2.798, 16.787], [-13.339, 0.141, 16.716], [-10.571, 2.806, 16.766], [-5.038, 2.803, 16.758], [-2.277, 0.14, 16.783], [-7.804, 0.129, 16.739], [-11.957, -1.183, 18.809], [-9.198, 1.468, 18.791], [-3.663, 1.474, 18.793], [-0.877, 4.138, 18.801], [-6.43, -1.19, 18.79], [-0.876, 1.478, 18.799], [-11.96, 1.471, 18.8], [-6.425, 1.471, 18.781], [-3.657, 4.136, 18.798], [-9.199, -1.188, 18.793], [-13.344, -2.513, 20.843], [-10.577, 0.15, 20.85], [-5.045, 0.135, 20.814], [-2.262, 2.802, 20.816], [-7.826, 2.801, 20.809], [-13.338, 0.15, 20.851], [-10.584, 2.813, 20.862], [-5.047, 2.802, 20.821], [-2.262, 0.139, 20.83], [-7.822, 0.139, 20.823], [-11.97, -1.171, 22.898], [-9.19, 1.493, 22.897], [-3.644, 1.457, 22.819], [-0.88, 4.146, 22.892], [-6.45, -1.208, 22.845], [-0.892, 1.495, 22.898], [-11.958, 1.493, 22.901], [-6.444, 1.456, 22.823], [-3.639, 4.121, 22.845], [-9.204, -1.182, 22.894]]}}, {"contact_face": "(110)", "contact_strains_percent": [3.7, -4.8], "area_angstrom2": 65.5, "formula": "C64Ir40Si74Zr12", "electron_barrier_eV": 1.0, "hole_barrier_eV": 2.14, "interface_energy_J_per_m2": 1.33, "rough_electron_barrier_at_the_opposite_face_eV": 1.74, "k_mesh": [6, 2, 1], "largest_force_eV_per_angstrom": 0.208, "relaxation_settled": true, "thickest_mixed_layer_angstrom": 0.6, "contact_atoms": 52, "contact_atoms_over_3.6_angstrom_from_the_semiconductors": 26, "structure_from_the_learned_potential": {"lattice_angstrom": [[-4.614, 2.664, 0.0], [-6.152, -10.655, 0.0], [1.391, -2.035, 34.621]], "species": ["Ir", "Ir", "Ir", "Ir", "Ir", "Ir", "Zr", "Zr", "Ir", "Ir", "Zr", "Ir", "Ir", "Ir", "Ir", "Ir", "Ir", "Ir", "Si", "Si", "Si", "Si", "Si", "Si", "Si", "Si", "C", "C", "C", "C", "C", "C", "C", "C", "Si", "Si", "Si", "Si", "Si", "Si", "Si", "Si", "C", "C", "C", "C", "C", "C", "C", "C", "Si", "Si", "Si", "Si", "Si", "Si", "Si", "Si", "C", "C", "C", "C", "C", "C", "C", "C", "Si", "Si", "Si", "Si", "Si", "Si", "Si", "Si", "C", "C", "C", "C", "C", "C", "C", "C", "Si", "Si", "Si", "Si", "Si", "Si", "Si", "Si", "C", "C", "C", "C", "C", "C", "C", "C", "Si", "Si", "Si", "Si", "Si", "Si", "Si", "Si", "C", "C", "C", "C", "C", "C", "C", "C", "Si", "Si", "Si", "Si", "Si", "Si", "Si", "Si", "C", "C", "C", "C", "C", "C", "C", "C", "Si", "Si", "Si", "Si", "Si", "Si", "Si", "Si", "C", "C", "C", "C", "C", "C", "C", "C", "Si", "Si", "Si", "Si", "Si", "Si", "Si", "Si", "Ir", "Ir", "Ir", "Ir", "Si", "Si", "Ir", "Ir", "Ir", "Zr", "Zr", "Zr", "Ir", "Ir", "Ir", "Ir", "Ir", "Ir", "Ir", "Ir", "Ir", "Zr", "Zr", "Zr", "Ir", "Ir", "Ir", "Ir", "Ir", "Ir", "Ir", "Ir", "Ir", "Zr", "Zr", "Zr"], "cartesian_positions_angstrom": [[-7.168, -8.002, -14.086], [-9.49, -6.661, -14.057], [-5.103, -4.45, -14.044], [-7.419, -3.112, -14.078], [-5.382, 0.395, -13.99], [-3.075, -0.941, -14.012], [-7.332, -5.52, -12.81], [-3.147, 1.547, -12.782], [-5.047, -6.897, -12.709], [-2.936, -3.392, -12.694], [-5.259, -2.064, -12.629], [-0.855, 0.231, -12.608], [-7.561, -2.977, -11.261], [-7.322, -8.0, -11.24], [-2.943, -1.243, -11.189], [-4.993, 0.592, -11.142], [-9.416, -6.306, -11.058], [-5.428, -4.762, -11.038], [-3.33, -3.487, -10.082], [-9.38, -8.664, -9.954], [-4.6, -6.693, -9.896], [-7.337, -6.043, -9.861], [-4.662, -1.094, -9.614], [-1.402, -0.68, -9.585], [-5.984, -3.078, -9.593], [-6.468, -9.284, -9.544], [-3.096, -3.55, -8.012], [-9.232, -8.863, -7.966], [-4.605, -6.31, -7.955], [-7.617, -6.19, -7.939], [-6.154, -3.506, -7.804], [-4.599, -0.867, -7.776], [-6.189, -8.901, -7.768], [-1.554, -0.91, -7.754], [-4.607, -4.476, -7.341], [-9.196, -7.09, -7.297], [-7.67, -4.441, -7.257], [-6.137, -7.119, -7.246], [-3.088, -1.816, -7.23], [-4.592, 0.908, -7.223], [-6.174, -1.732, -7.22], [-1.581, 0.88, -7.186], [-4.6, 0.902, -5.334], [-7.71, -9.763, -5.316], [-9.209, -7.101, -5.379], [-6.148, -7.099, -5.352], [-7.689, -4.442, -5.359], [-4.606, -4.457, -5.402], [-6.166, -1.76, -5.335], [-3.084, -1.798, -5.337], [-3.076, 1.79, -4.708], [-6.146, -8.878, -4.732], [-7.684, -6.213, -4.726], [-4.61, -6.216, -4.731], [-6.146, -3.556, -4.743], [-3.09, -3.563, -4.718], [-4.615, -0.884, -4.721], [-1.545, -0.894, -4.718], [-3.076, 1.776, -2.836], [-6.152, -8.879, -2.836], [-7.69, -6.215, -2.836], [-4.614, -6.215, -2.836], [-6.152, -3.552, -2.836], [-3.076, -3.552, -2.836], [-4.614, -0.888, -2.836], [-1.538, -0.888, -2.836], [-7.69, -7.991, -2.205], [-4.614, -7.991, -2.205], [-6.152, -5.327, -2.205], [-7.69, -2.664, -2.205], [-4.614, -2.664, -2.205], [-6.152, 0.0, -2.205], [-3.076, 0.0, -2.205], [0.0, 0.0, -2.205], [-7.69, -7.991, -0.312], [-4.614, -7.991, -0.312], [-6.152, -5.327, -0.312], [-7.69, -2.664, -0.312], [-4.614, -2.664, -0.312], [-6.152, 0.0, -0.312], [-3.076, 0.0, -0.312], [0.0, 0.0, -0.312], [-3.076, 1.776, 0.312], [-6.152, -8.879, 0.312], [-7.69, -6.215, 0.312], [-4.614, -6.215, 0.312], [-6.152, -3.552, 0.312], [-3.076, -3.552, 0.312], [-4.614, -0.888, 0.312], [-1.538, -0.888, 0.312], [-3.076, 1.776, 2.199], [-6.152, -8.879, 2.199], [-7.69, -6.215, 2.199], [-4.614, -6.215, 2.199], [-6.152, -3.552, 2.199], [-3.076, -3.552, 2.199], [-4.614, -0.888, 2.199], [-1.538, -0.888, 2.199], [-4.614, 0.888, 2.83], [-7.69, -9.767, 2.83], [-9.227, -7.103, 2.83], [-6.152, -7.103, 2.83], [-7.69, -4.44, 2.83], [-4.614, -4.44, 2.83], [-6.152, -1.776, 2.83], [-3.076, -1.776, 2.83], [-4.615, 0.89, 4.736], [-7.691, -9.767, 4.737], [-9.228, -7.106, 4.732], [-6.151, -7.105, 4.728], [-7.688, -4.439, 4.726], [-4.609, -4.437, 4.726], [-6.148, -1.773, 4.729], [-3.075, -1.77, 4.734], [-3.079, 1.774, 5.358], [-6.152, -8.882, 5.348], [-7.689, -6.216, 5.337], [-4.615, -6.214, 5.336], [-6.148, -3.552, 5.335], [-3.07, -3.545, 5.341], [-4.614, -0.883, 5.354], [-1.538, -0.887, 5.356], [-6.147, -3.553, 7.229], [-4.619, -6.21, 7.231], [-3.063, -3.54, 7.238], [-7.689, -6.212, 7.232], [-4.614, -0.882, 7.262], [-6.154, -8.882, 7.25], [-1.536, -0.888, 7.268], [-3.081, 1.773, 7.268], [-7.686, -2.658, 7.823], [-6.16, -5.324, 7.851], [-4.609, -2.666, 7.851], [-9.223, -5.324, 7.846], [-7.691, -7.983, 7.857], [-6.147, 0.007, 7.895], [-0.006, -0.0, 7.889], [-3.07, -0.009, 7.899], [-7.678, -2.662, 9.711], [-4.603, -2.683, 9.756], [-9.221, -5.315, 9.746], [-6.151, -5.336, 9.744], [-1.529, -2.631, 9.803], [-3.073, -0.019, 9.818], [-7.696, -7.96, 9.761], [-0.024, -0.005, 9.818], [-4.585, -6.214, 10.318], [-3.082, -3.596, 10.362], [-6.155, -3.524, 10.352], [-6.148, -8.825, 10.352], [-3.086, 1.765, 10.391], [-4.597, -0.928, 10.404], [-7.726, -6.215, 10.456], [-1.541, -0.842, 10.587], [-6.233, -5.132, 12.072], [-6.217, -0.333, 12.12], [-10.361, -7.419, 12.247], [-7.976, -8.67, 12.319], [-4.063, -6.332, 12.657], [-3.699, -1.774, 12.686], [-1.807, -0.483, 13.363], [-3.888, -4.059, 13.44], [-5.864, -7.608, 13.561], [-6.193, -2.732, 13.641], [-8.219, -6.33, 13.653], [-4.082, 0.872, 13.668], [-1.698, -2.931, 14.865], [-6.022, -5.166, 14.895], [-10.398, -7.383, 14.971], [-8.09, -8.746, 15.017], [-4.01, -1.588, 15.05], [-8.32, -3.833, 15.073], [-4.121, 0.824, 16.387], [-6.158, -2.706, 16.359], [-8.217, -6.28, 16.382], [-1.802, -0.51, 16.344], [-3.853, -4.041, 16.363], [-5.918, -7.608, 16.357], [-10.4, -7.398, 17.757], [-6.292, -0.274, 17.74], [-8.342, -3.819, 17.806], [-8.096, -8.736, 17.773], [-3.978, -1.609, 17.811], [-6.031, -5.152, 17.72], [-1.812, -0.509, 19.138], [-3.853, -4.042, 19.209], [-5.907, -7.603, 19.122], [-4.128, 0.811, 19.231], [-6.158, -2.705, 19.15], [-8.208, -6.269, 19.159]]}, "structure_relaxed_in_r2scan": {"lattice_angstrom": [[-4.614, 2.664, 0.0], [-6.152, -10.655, 0.0], [1.396, -1.983, 34.634]], "species": ["Ir", "Ir", "Ir", "Ir", "Ir", "Ir", "Zr", "Zr", "Ir", "Ir", "Zr", "Ir", "Ir", "Ir", "Ir", "Ir", "Ir", "Ir", "Si", "Si", "Si", "Si", "Si", "Si", "Si", "Si", "C", "C", "C", "C", "C", "C", "C", "C", "Si", "Si", "Si", "Si", "Si", "Si", "Si", "Si", "C", "C", "C", "C", "C", "C", "C", "C", "Si", "Si", "Si", "Si", "Si", "Si", "Si", "Si", "C", "C", "C", "C", "C", "C", "C", "C", "Si", "Si", "Si", "Si", "Si", "Si", "Si", "Si", "C", "C", "C", "C", "C", "C", "C", "C", "Si", "Si", "Si", "Si", "Si", "Si", "Si", "Si", "C", "C", "C", "C", "C", "C", "C", "C", "Si", "Si", "Si", "Si", "Si", "Si", "Si", "Si", "C", "C", "C", "C", "C", "C", "C", "C", "Si", "Si", "Si", "Si", "Si", "Si", "Si", "Si", "C", "C", "C", "C", "C", "C", "C", "C", "Si", "Si", "Si", "Si", "Si", "Si", "Si", "Si", "C", "C", "C", "C", "C", "C", "C", "C", "Si", "Si", "Si", "Si", "Si", "Si", "Si", "Si", "Ir", "Ir", "Ir", "Ir", "Si", "Si", "Ir", "Ir", "Ir", "Zr", "Zr", "Zr", "Ir", "Ir", "Ir", "Ir", "Ir", "Ir", "Ir", "Ir", "Ir", "Zr", "Zr", "Zr", "Ir", "Ir", "Ir", "Ir", "Ir", "Ir", "Ir", "Ir", "Ir", "Zr", "Zr", "Zr"], "cartesian_positions_angstrom": [[-7.164, -8.009, -14.093], [-9.495, -6.692, -14.076], [-5.128, -4.456, -14.07], [-7.432, -3.129, -14.07], [-5.396, 0.382, -13.967], [-3.086, -0.957, -14.012], [-7.323, -5.536, -12.815], [-3.144, 1.528, -12.769], [-5.044, -6.926, -12.702], [-3.003, -3.43, -12.658], [-5.287, -2.052, -12.651], [-0.853, 0.226, -12.623], [-7.544, -3.016, -11.244], [-7.326, -8.016, -11.242], [-2.951, -1.252, -11.196], [-5.002, 0.606, -11.124], [-9.409, -6.311, -11.072], [-5.406, -4.798, -11.047], [-3.354, -3.495, -10.062], [-9.439, -8.65, -9.949], [-4.578, -6.677, -9.865], [-7.34, -6.053, -9.877], [-4.663, -1.105, -9.627], [-1.426, -0.671, -9.588], [-5.961, -3.11, -9.601], [-6.453, -9.248, -9.541], [-3.09, -3.551, -8.005], [-9.239, -8.857, -7.97], [-4.603, -6.303, -7.943], [-7.618, -6.183, -7.949], [-6.146, -3.508, -7.802], [-4.596, -0.868, -7.786], [-6.188, -8.894, -7.762], [-1.556, -0.901, -7.759], [-4.602, -4.47, -7.328], [-9.197, -7.086, -7.299], [-7.667, -4.438, -7.257], [-6.139, -7.11, -7.244], [-3.087, -1.81, -7.232], [-4.598, 0.908, -7.23], [-6.167, -1.738, -7.22], [-1.58, 0.886, -7.187], [-4.601, 0.903, -5.336], [-7.712, -9.762, -5.314], [-9.208, -7.099, -5.376], [-6.148, -7.096, -5.348], [-7.687, -4.443, -5.356], [-4.604, -4.454, -5.391], [-6.163, -1.757, -5.332], [-3.084, -1.796, -5.336], [-3.077, 1.79, -4.713], [-6.147, -8.876, -4.737], [-7.683, -6.212, -4.727], [-4.608, -6.215, -4.733], [-6.146, -3.553, -4.745], [-3.086, -3.559, -4.719], [-4.613, -0.882, -4.724], [-1.545, -0.894, -4.722], [-3.076, 1.776, -2.836], [-6.152, -8.879, -2.836], [-7.69, -6.215, -2.836], [-4.614, -6.215, -2.836], [-6.152, -3.552, -2.836], [-3.076, -3.552, -2.836], [-4.614, -0.888, -2.836], [-1.538, -0.888, -2.836], [-7.69, -7.991, -2.205], [-4.614, -7.991, -2.205], [-6.152, -5.327, -2.205], [-7.69, -2.664, -2.205], [-4.614, -2.664, -2.205], [-6.152, 0.0, -2.205], [-3.076, 0.0, -2.205], [0.0, 0.0, -2.205], [-7.69, -7.991, -0.312], [-4.614, -7.991, -0.312], [-6.152, -5.327, -0.312], [-7.69, -2.664, -0.312], [-4.614, -2.664, -0.312], [-6.152, 0.0, -0.312], [-3.076, 0.0, -0.312], [0.0, 0.0, -0.312], [-3.076, 1.776, 0.312], [-6.152, -8.879, 0.312], [-7.69, -6.215, 0.312], [-4.614, -6.215, 0.312], [-6.152, -3.552, 0.312], [-3.076, -3.552, 0.312], [-4.614, -0.888, 0.312], [-1.538, -0.888, 0.312], [-3.076, 1.776, 2.199], [-6.152, -8.879, 2.199], [-7.69, -6.215, 2.199], [-4.614, -6.215, 2.199], [-6.152, -3.552, 2.199], [-3.076, -3.552, 2.199], [-4.614, -0.888, 2.199], [-1.538, -0.888, 2.199], [-4.614, 0.888, 2.83], [-7.69, -9.767, 2.83], [-9.227, -7.103, 2.83], [-6.152, -7.103, 2.83], [-7.69, -4.44, 2.83], [-4.614, -4.44, 2.83], [-6.152, -1.776, 2.83], [-3.076, -1.776, 2.83], [-4.614, 0.884, 4.734], [-7.691, -9.773, 4.733], [-9.226, -7.112, 4.729], [-6.149, -7.112, 4.724], [-7.685, -4.444, 4.722], [-4.608, -4.443, 4.723], [-6.148, -1.778, 4.726], [-3.076, -1.775, 4.73], [-3.077, 1.768, 5.358], [-6.15, -8.889, 5.347], [-7.686, -6.222, 5.336], [-4.611, -6.221, 5.336], [-6.145, -3.557, 5.338], [-3.071, -3.551, 5.343], [-4.614, -0.891, 5.356], [-1.538, -0.893, 5.356], [-6.142, -3.564, 7.225], [-4.61, -6.223, 7.222], [-3.065, -3.553, 7.232], [-7.682, -6.223, 7.223], [-4.614, -0.897, 7.257], [-6.146, -8.896, 7.242], [-1.537, -0.899, 7.258], [-3.076, 1.762, 7.262], [-7.678, -2.67, 7.833], [-6.149, -5.339, 7.848], [-4.607, -2.681, 7.866], [-9.214, -5.337, 7.85], [-7.681, -7.992, 7.85], [-6.148, -0.005, 7.885], [-0.003, -0.015, 7.884], [-3.073, -0.02, 7.903], [-7.66, -2.677, 9.707], [-4.594, -2.699, 9.772], [-9.205, -5.333, 9.736], [-6.122, -5.356, 9.741], [-1.529, -2.643, 9.789], [-3.077, -0.026, 9.81], [-7.674, -7.967, 9.741], [-0.019, -0.022, 9.807], [-4.558, -6.235, 10.333], [-3.065, -3.614, 10.37], [-6.149, -3.555, 10.377], [-6.137, -8.849, 10.334], [-3.068, 1.764, 10.387], [-4.602, -0.933, 10.41], [-7.7, -6.216, 10.473], [-1.546, -0.858, 10.57], [-6.274, -5.076, 12.176], [-6.214, -0.312, 12.116], [-10.322, -7.29, 12.309], [-8.029, -8.607, 12.342], [-4.115, -6.3, 12.644], [-3.646, -1.783, 12.742], [-1.769, -0.418, 13.305], [-3.906, -4.048, 13.477], [-5.892, -7.561, 13.616], [-6.201, -2.685, 13.644], [-8.233, -6.266, 13.702], [-4.078, 0.898, 13.7], [-1.697, -2.885, 14.896], [-6.044, -5.11, 14.942], [-10.413, -7.356, 15.032], [-8.095, -8.691, 15.056], [-4.014, -1.55, 15.055], [-8.344, -3.79, 15.082], [-4.124, 0.844, 16.399], [-6.166, -2.659, 16.371], [-8.228, -6.234, 16.407], [-1.81, -0.483, 16.39], [-3.863, -4.003, 16.398], [-5.912, -7.552, 16.401], [-10.404, -7.367, 17.785], [-6.296, -0.239, 17.775], [-8.34, -3.771, 17.824], [-8.098, -8.693, 17.789], [-3.989, -1.571, 17.838], [-6.042, -5.109, 17.762], [-1.818, -0.48, 19.156], [-3.858, -3.997, 19.208], [-5.914, -7.562, 19.137], [-4.13, 0.843, 19.255], [-6.16, -2.666, 19.189], [-8.214, -6.228, 19.192]]}}], "notes_on_the_results": {"notes": ["the search could add or remove atoms at the chemical potentials given, as if from a reservoir, and the interface energy includes what that gained; had the two crystals been their only source, with pure elements left over, the same cells would give 1.85 J/m², or less if those elements reacted in turn"]}, "run_times": ["structure search with the learned potential PET-MAD, 3 runs (80 to 232 atoms): 386 to 936 s each on 16 vCPUs (AMD EPYC, Intel Xeon).", "r²SCAN relaxation in our DFT code, 2 runs (190 to 232 atoms): 495 to 583 s each on 16 vCPUs (AMD EPYC, Intel Xeon).", "r²SCAN single point in our DFT code (232 atoms): 995 s on 16 vCPUs (AMD EPYC).", "r²SCAN single point in our DFT code (190 atoms): 195 s on 16 vCPUs (Intel Xeon)."]}